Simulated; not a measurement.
{"fragment": "SiHI2", "formula": "SiHI2", "covered_by": "I*, 7 in the cell, or 6.3 a nm²", "face": "CoSi₂(111)", "about": "Part of a network of reactions for the thermal atomic layer deposition of CoSi2 on itself. The slab was cut from the crystal at rev-vdW-DF2's lattice (a = 5.349 Å), and is 10.7 Å thick, with its lowest 50% of atoms held and Si outermost. In rev-vdW-DF2 it had the lowest surface energy of 18 endings of 9 low-index faces that aren't polar, each in its smallest cell, at chemical potentials midway between those of the film's equilibria with its two neighbouring solids. In rev-vdW-DF2's tests of this slab with Cl, CO and an adatom, a finer k-mesh than the energies' moved an energy of adsorption by up to 0.02 eV (1.6%), a wider cell (where the site was the same) by 0.01 eV (1.2%), and more held layers by 0.09 eV (7.5%), where the percentages are of those energies' mean size.", "method": "Plane-wave PAW DFT in our DFT code. rev-vdW-DF2 made the structures and vibrations, from starts that learned potentials proposed, and r²SCAN+rVV10, optB88-vdW and RPBE are single points on those structures. optB88-vdW is close kin to rev-vdW-DF2, so their agreement shows little. RPBE has no dispersion, so it binds large fragments too weakly, to the slab and to each other. A star marks what is adsorbed. Energies are electronic, with no zero-point energy unless they say so. PET-MAD ran with D3 dispersion. The slab is Co36Si72, with its lowest 54 atoms held, in a cell of 1.12 nm² by 27.5 Å, with a dipole correction. Its k-mesh is 2×2 shifted for structures and 3×3 shifted for energies, which are extrapolated from a Gaussian smearing of 0.2 eV. Each energy had a search for lower electronic states. rev-vdW-DF2's also tested for a magnet, and the other methods have spin only where it found one. In a bond or a structure the slab's atoms are marked (s) and the layer's (l), and z is from the slab's highest atom under the layer alone. Atoms count as bonded within 1.22 times the sum of their covalent radii plus 0.1 Å, and hollows of different stacking aren't told apart. Wavenumbers are with the slab held still, so by the reduced mass the stretch of a bond to one of its atoms is too low, by up to about half where that atom is much the lighter. The layer is held still too, so the stretch of a heavy atom's bond to one of its light atoms can be several times too low. The layer's copies are spectators, and whatever the equation names is added to them. Every structure has that same count, which stay whole on the slab but are arranged anew, and its energy is taken against the layer alone, as its own search arranged it, which needn't be the lowest way. What is added can squeeze the spectators into the rest of a small cell, which can cost more than on a wide face at this coverage. Only a metal atom that is added, bare or in a complex, may bond to spectators, and not if one of its ligands is their like. Any other bond to one counts as another species, and so as another step. Whether such a layer would form, or last at a process's temperature, isn't tested here.", "the_layer_alone_in_rev-vdW-DF2": {"copies_by_their_bonds": {"I to 1 Co and 1 Si": 7}}, "known_errors": ["Against 9 binding energies of H, O and small molecules on Ru, Rh and Ir, derived from measurements, the mean absolute error was 0.33 eV (29% of the mean size) in rev-vdW-DF2, 0.49 (43%) in r²SCAN+rVV10, 0.33 (29%) in optB88-vdW and 0.29 (25%) in RPBE. In rev-vdW-DF2, all of them were too strong. RPBE's error is mostly that of NH₃ and two alkanes, which it binds too weakly or not at all. In rev-vdW-DF2, 7 differences between them of over 0.2 eV (0.61 on average) were 25% off, and 100% had the right sign. So rev-vdW-DF2 missed our pass mark (0.2 eV and 25%, with differences under 50% off and 85% right in sign). Trends between faces are barely tested. No measured case had a halogen, a precursor or a large ligand, or was on Mo or a compound.", "That check is of clean faces. Among spectators only two values were checked, water's binding among O on Ru and CO's barrier to burning among O on Rh (with 0.44 of a layer, against the measured 0.5), and the mean absolute error was 0.18 eV (20% of the mean size) in rev-vdW-DF2, 0.33 (37%) in r²SCAN+rVV10, 0.18 (21%) in optB88-vdW and 0.27 (30%) in RPBE. These are too few for a pass.", "A lower arrangement may exist. A fragment that is no step's reactant has seldom had such a start.", "Of 161 random states and tops on covered faces, a search twice as long from another seed found one lower by over 0.1 eV for 29 (18%), by 1.12 eV at most, and only a higher one for 25. It found one for 1 of the 2 that had none.", "In 14 random cases with no spin in the narrower cells, VASP's r²SCAN+rVV10 gave the saddles' heights over their two ends within 0.008 eV of this program's on average (1.0% of their mean size), and 0.04 eV at worst."], "search": "The learned potential PET-MAD relaxed 65 starts, and then 32 changes to the lowest. Some were set aside, as a spectator rose out of contact with the slab (12 starts); it bonded to a spectator (5 starts); two spectators came within bonding distance (2 starts); it broke up (1 start). Another learned potential relaxed the lowest again. DFT relaxed 5 of the proposed structures.", "reaction": "2 HI(g) + SiH4(g) → SiHI2* + 2.5 H2(g)", "its_energy_eV": {"covered": {"rev-vdW-DF2": -1.64, "r²SCAN+rVV10": -1.74, "optB88-vdW": -1.68, "RPBE": -0.08, "range": "1.66 eV, 129% of their mean size (0.10 eV without RPBE)", "signs": "agree"}, "clean": {"rev-vdW-DF2": -2.69, "r²SCAN+rVV10": -2.85, "optB88-vdW": -2.69, "RPBE": -1.65}}, "rise_from_the_clean_face_eV": {"rev-vdW-DF2": 1.05, "r²SCAN+rVV10": 1.11, "optB88-vdW": 1.01, "RPBE": 1.58, "range": "0.57 eV, 48% of their mean size (0.10 eV without RPBE)", "signs": "agree"}, "in_rev-vdW-DF2": {"bonded": "Si to 1 Si", "bonded_on_the_clean_face": "Si to 1 Co and 2 Si", "bonds_to_the_slab_Å": {"Si2–Si(s)": [2.46]}, "own_bonds_Å": {"I1–Si2": 2.52, "Si2–H3": 1.49, "Si2–I4": 2.55}, "bader_charge_e": -0.25, "bader_charges_e": {"I1": -0.47, "Si2": 1.3, "H3": -0.64, "I4": -0.45}, "work_function_eV": {"the_layer_alone": 4.33, "with_it": 4.81}, "wavenumbers_cm-1": "26 37 46 58 66 94 203 307 321 618 727 2159", "to_the_nearest_spectators_Å": ["H3–I(l) 3.23", "Si2–I(l) 3.32", "I4–I(l) 3.66"], "structure_Å": "I1 0.00 0.00 3.59; Si2 -2.33 -0.25 2.64; H3 -2.98 1.07 2.82; I4 -3.51 -1.39 4.59; Si(s) -2.24 -0.72 0.22; I(l) -5.34 3.15 2.07; I(l) -1.54 -3.42 2.03; I(l) -5.31 -3.22 1.98"}, "doubts": ["Some of these results are doubtful; see the notes after them."], "notes_on_the_results": {"doubts": ["In rev-vdW-DF2 2 of 6 starts of SiHI2* on the clean face didn't stay as they were. The lowest of those became SiHI* + I*, 0.36 eV below the given state, which may be short-lived."]}, "run_times": ["a search for a fragment's layers with the learned potential PET-MAD (119 atoms): 2,226 s on 16 vCPUs (AMD EPYC).", "anneals by molecular dynamics, and relaxations with a learned potential, and not DFT (115 atoms): 109 s on one shared H100.", "relaxations with a learned potential, and not DFT, 2 runs (115 to 119 atoms): 2 s each on one shared H100.", "rev-vdW-DF2 relaxation of a slab in our DFT code, 10 runs (115 to 119 atoms): 82 to 209 s each on 16 vCPUs (AMD EPYC, Intel Xeon).", "rev-vdW-DF2 single point on a slab in our DFT code, with a search for lower electronic states, 3 runs (115 to 119 atoms): 27 to 503 s each on 16 vCPUs (AMD EPYC).", "a search for a fragment's poses with the learned potential PET-MAD (112 atoms): 937 s on 16 vCPUs (AMD EPYC).", "a search for a fragment's poses among spectators with the learned potential PET-MAD (119 atoms): 485 s on 16 vCPUs (Intel Xeon).", "r²SCAN+rVV10 single point on a slab in our DFT code, with a search for lower electronic states, 2 runs (115 to 119 atoms): 172 to 247 s each on 16 vCPUs (AMD EPYC).", "optB88-vdW single point on a slab in our DFT code, with a search for lower electronic states, 2 runs (115 to 119 atoms): 77 to 116 s each on 16 vCPUs (AMD EPYC, Intel Xeon).", "RPBE single point on a slab in our DFT code, with a search for lower electronic states, 2 runs (115 to 119 atoms): 53 to 72 s each on 16 vCPUs (AMD EPYC).", "rev-vdW-DF2 force constants of an adsorbate by finite differences in our DFT code (119 atoms): 477 s on 16 vCPUs (AMD EPYC)."]}